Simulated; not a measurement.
{"formula": "Sr2ZnSb2", "space_group": "Cmc2_1", "property": "infrared spectrum", "method": {"name": "r²SCAN+rVV10, from the harmonic vibrations at Γ and the Born charges, with the response to a field in r²SCAN", "program": "dft", "known_error": "In our tests of r²SCAN on 200 measured infrared and Raman lines of 41 crystals, half of the frequencies were within 1.6% and nine in ten within 7%, soft ones worst, but no intensity was compared with a measurement."}, "notes": ["By symmetry, the optical modes are 5A2, seen in Raman spectra alone; and 9A1 + 4B1 + 9B2, seen in both Raman and infrared spectra.", "Only a few kinds of bond are examined in naming a mode's motion, so it may also stretch others.", "The lines are at their harmonic, transverse frequencies. Stability away from Γ wasn't calculated. Intensities are areas, averaged over directions and for a mole of the formula as it's written. A relative one has the largest as 100, and is null where symmetry forbids the line. Brackets give the direction of the field that is absorbed. Only the main shares of the kinetic energy are given.", "The values leave out spin–orbit coupling.", "The remaining notes are on the crystal's structure and ground state.", "Without spin–orbit coupling, a narrow gap in r²SCAN+rVV10 of a compound of Sb, Te, Hg or Tl can be too wide as well as too narrow.", "With spin–orbit coupling a gap in r²SCAN+rVV10 is usually too narrow, so it needn't be nearer the real one than the gap without."], "values": {"infrared_active_lines": 22, "strongest_line_cm-1": 148, "its_intensity_km_per_mol": 312, "total_intensity_km_per_mol": 982, "highest_polar_longitudinal_frequency_cm-1": 183, "lines": [{"frequency_cm-1": 60, "symmetry": "A2", "relative_intensity": null, "raman_active": true, "kinetic_energy": "Sb 51%, Sr 33%, Zn 16%"}, {"frequency_cm-1": 60, "symmetry": "A1 (∥ c)", "relative_intensity": 2, "raman_active": true, "kinetic_energy": "Zn 41%, Sb 40%, Sr 18%"}, {"frequency_cm-1": 64, "symmetry": "A1 (∥ c)", "relative_intensity": 0, "raman_active": true, "kinetic_energy": "Sb 47%, Sr 41%"}, {"frequency_cm-1": 65, "symmetry": "B2 (∥ b)", "relative_intensity": 2, "raman_active": true, "kinetic_energy": "Sb 54%, Sr 37%"}, {"frequency_cm-1": 78, "symmetry": "A1 (∥ c)", "relative_intensity": 0, "raman_active": true, "kinetic_energy": "Sr 62%, Sb 19%, Zn 19%"}, {"frequency_cm-1": 81, "symmetry": "B2 (∥ b)", "relative_intensity": 0, "raman_active": true, "kinetic_energy": "Zn 67%, Sr 22%"}, {"frequency_cm-1": 82, "symmetry": "B1 (∥ a)", "relative_intensity": 0, "raman_active": true, "kinetic_energy": "Sb 50%, Sr 49%"}, {"frequency_cm-1": 87, "symmetry": "A1 (∥ c)", "relative_intensity": 11, "raman_active": true, "kinetic_energy": "Sr 49%, Zn 32%, Sb 18%", "motion": "stretches Zn–Sb"}, {"frequency_cm-1": 93, "symmetry": "A2", "relative_intensity": null, "raman_active": true, "kinetic_energy": "Sr 49%, Sb 32%, Zn 19%"}, {"frequency_cm-1": 99, "symmetry": "B1 (∥ a)", "relative_intensity": 2, "raman_active": true, "kinetic_energy": "Sr 52%, Zn 26%, Sb 22%"}, {"frequency_cm-1": 99, "symmetry": "B2 (∥ b)", "relative_intensity": 1, "raman_active": true, "kinetic_energy": "Sb 41%, Sr 40%, Zn 19%"}, {"frequency_cm-1": 111, "symmetry": "A1 (∥ c)", "relative_intensity": 11, "raman_active": true, "kinetic_energy": "Sb 77%, Sr 15%"}, {"frequency_cm-1": 113, "symmetry": "B2 (∥ b)", "relative_intensity": 21, "raman_active": true, "kinetic_energy": "Sb 66%, Sr 34%"}, {"frequency_cm-1": 119, "symmetry": "A2", "relative_intensity": null, "raman_active": true, "kinetic_energy": "Sr 85%"}, {"frequency_cm-1": 121, "symmetry": "A2", "relative_intensity": null, "raman_active": true, "kinetic_energy": "Sb 71%, Sr 25%"}, {"frequency_cm-1": 123, "symmetry": "B2 (∥ b)", "relative_intensity": 2, "raman_active": true, "kinetic_energy": "Sb 85%"}, {"frequency_cm-1": 126, "symmetry": "A1 (∥ c)", "relative_intensity": 19, "raman_active": true, "kinetic_energy": "Sr 46%, Sb 34%, Zn 20%"}, {"frequency_cm-1": 131, "symmetry": "B2 (∥ b)", "relative_intensity": 50, "raman_active": true, "kinetic_energy": "Sr 70%, Sb 30%"}, {"frequency_cm-1": 132, "symmetry": "A1 (∥ c)", "relative_intensity": 18, "raman_active": true, "kinetic_energy": "Sr 53%, Sb 45%"}, {"frequency_cm-1": 141, "symmetry": "A1 (∥ c)", "relative_intensity": 34, "raman_active": true, "kinetic_energy": "Sr 57%, Sb 41%"}, {"frequency_cm-1": 145, "symmetry": "B2 (∥ b)", "relative_intensity": 0, "raman_active": true, "kinetic_energy": "Sr 46%, Zn 31%, Sb 23%"}, {"frequency_cm-1": 148, "symmetry": "B1 (∥ a)", "relative_intensity": 100, "raman_active": true, "kinetic_energy": "Sb 49%, Sr 42%"}, {"frequency_cm-1": 148, "symmetry": "B2 (∥ b)", "relative_intensity": 27, "raman_active": true, "kinetic_energy": "Zn 48%, Sb 29%, Sr 23%", "motion": "stretches Zn–Sb"}, {"frequency_cm-1": 160, "symmetry": "A2", "relative_intensity": null, "raman_active": true, "kinetic_energy": "Zn 61%, Sb 31%", "motion": "stretches Zn–Sb"}, {"frequency_cm-1": 161, "symmetry": "A1 (∥ c)", "relative_intensity": 0, "raman_active": true, "kinetic_energy": "Zn 49%, Sb 29%, Sr 21%", "motion": "stretches Zn–Sb"}, {"frequency_cm-1": 162, "symmetry": "B1 (∥ a)", "relative_intensity": 13, "raman_active": true, "kinetic_energy": "Zn 52%, Sb 28%, Sr 20%", "motion": "stretches Zn–Sb"}, {"frequency_cm-1": 166, "symmetry": "B2 (∥ b)", "relative_intensity": 0, "raman_active": true, "kinetic_energy": "Sr 83%"}]}, "structure": {"cell": {"a": 4.641, "b": 17.442, "c": 7.847}, "sites": [["Sr", "4a", 0, 0.0257, 0], ["Sr", "4a", 0, 0.2072, 0.3169], ["Zn", "4a", 0, 0.4117, 0.1493], ["Sb", "4a", 0, 0.1641, 0.7284], ["Sb", "4a", 0, 0.4339, 0.7873]], "relaxed_in": "r²SCAN+rVV10", "starting_structure": "a calculated one from the Open Quantum Materials Database"}, "ground_state": {"method": "r²SCAN+rVV10", "program": "dft", "energy_above_hull_meV_per_atom": 23, "magnetic_order": "none"}, "notes_on_the_results": {"notes": ["The Born charges, as means over directions and each element's atoms, are 2.21 for Sr, 1.79 for Zn and −3.11 for Sb. A line's dipole needn't follow from the mean Born charges, since their principal values run from 1.21 to 3.58 for Sr and from 1.40 to 2.18 for Zn.", "The remaining notes are on the crystal's structure and ground state.", "The crystal lies 23 meV per atom above another structure of this formula, one built by analogy with a form of Ba₂ZnSb₂, in space group Ibam."]}, "run_times": {"this_property": ["r²SCAN+rVV10 finite-difference Γ-point phonons with their ground state (10 atoms, 80 k-points): 2.7 min on 16 vCPUs (Intel Xeon).", "r²SCAN DFPT permittivity and Born charges with their ground state (10 atoms, 80 k-points, 640-point k-mesh for the density and further k-points of its own for the field's response): 3.0 min on 16 vCPUs (Intel Xeon).", "Together these used 91 vCPU-minutes."]}}